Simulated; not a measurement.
{"formula": "CdTcCl6", "space_group": "P-31m", "property": "Bader charges", "method": {"name": "r²SCAN+rVV10, with Bader's analysis of the density", "program": "our DFT code", "known_error": "In our tests on over 100 crystals, our DFT code's and VASP's mean charges of an element differed by 0.01 e in the median, and by about 0.3 e at most, in perchlorates, where our DFT code's match a calculation with all the electrons."}, "notes": ["A Bader charge is not an oxidation state: in a salt it's usually smaller, and in an alloy it also counts how the atoms share the space.", "Our own script averages the atoms' charges, and gives any maximum of the density on a bond between two like atoms of a non-metal or metalloid to those atoms.", "The remaining notes are on the crystal's structure and ground state.", "Without a U, the gap in r²SCAN+rVV10 of a compound with moments on an open d shell can be several times too narrow.", "r²SCAN+rVV10 can choose the wrong magnetic order, or give one to a crystal that really has none."], "values": {"mean_charges_e": {"Cd": 1.22, "Tc": 1.71, "Cl": -0.49}, "mean_basin_volumes_Å3": {"Cd": 16.5, "Tc": 12.3, "Cl": 29.6}}, "structure": {"cell": {"a": 6.15, "c": 6.42}, "sites": [["Cd", "1a", 0, 0, 0], ["Tc", "1b", 0, 0, 0.5], ["Cl", "6k", 0.311, 0, 0.2814]], "relaxed_in": "r²SCAN+rVV10", "starting_structure": "a calculated one from the Alexandria database"}, "ground_state": {"method": "r²SCAN+rVV10", "program": "our DFT code", "energy_above_hull_meV_per_atom": 43, "magnetic_order": "antiferromagnetic"}, "notes_on_the_results": {"notes": ["The remaining notes are on the crystal's structure and ground state.", "The crystal's relaxation began in space group C2/m with 8 atoms in the primitive cell, and ended within 0.03 Å of the higher symmetry of space group P-31m."]}, "run_times": {"this_property": ["Our DFT code, r²SCAN+rVV10 single point with Bader charges (16 atoms, 96 k-points, spin-polarised): 64 s on 16 vCPUs (Intel Xeon)."]}}